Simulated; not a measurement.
{"formula": "Rb5KBi2", "space_group": "P-6m2", "property": "refractive index and optical absorption", "method": {"name": "r²SCAN+rVV10 by independent particles, moved to HSE06's gap, without excitons, local fields, phonons or spin–orbit coupling", "program": "dft", "known_error": "In our test on PbTe, whose gap spin–orbit coupling nearly closes, this method falsely made it a solar cell of 28% efficiency."}, "notes": ["If p, d or f levels of Bi form a band edge, spin–orbit coupling mixes them, which can shrink the spread between polarisations.", "The remaining notes are on the crystal's structure and ground state.", "Without spin–orbit coupling, the gap in r²SCAN+rVV10 of a compound of Pb, Bi or Po can be far wider than the real one, as it is in PbTe and Bi₂Te₃.", "With spin–orbit coupling a gap in r²SCAN+rVV10 is usually too narrow, so it needn't be nearer the real one than the gap without."], "caution": "Some of these results are doubtful; see the notes after them.", "values": {"refractive_index_at_long_wavelengths": 2.82, "electronic_permittivity": 7.94, "refractive_index_at_589_nm": 2.3, "refractive_index_at_589_nm_by_polarisation": {"across c": 2.2, "along c": 2.49}, "birefringence_at_long_wavelengths": 0.237, "birefringence_at_589_nm": 0.29, "abbe_number": null, "onset_of_direct_absorption_at_1_per_μm_eV": 0.58, "onset_above_band_gap_eV": 0.28, "onset_of_direct_absorption_at_10_per_μm_eV": 1.63, "direct_absorption_at_589_nm_per_μm": 30, "efficiency_of_an_ideal_solar_cell_0.5_μm_thick_by_direct_absorption_percent": 4.7}, "structure": {"cell": {"a": 6.319, "c": 11.354}, "sites": [["Rb", "1a", 0, 0, 0], ["Rb", "2h", "1/3", "2/3", 0.3335], ["Rb", "2i", "2/3", "1/3", 0.1664], ["K", "1b", 0, 0, 0.5], ["Bi", "1c", "1/3", "2/3", 0], ["Bi", "1f", "2/3", "1/3", 0.5]], "relaxed_in": "r²SCAN+rVV10", "starting_structure": "a calculated one from the Open Quantum Materials Database"}, "ground_state": {"method": "r²SCAN+rVV10", "program": "dft", "energy_above_hull_meV_per_atom": 4, "magnetic_order": "none"}, "notes_on_the_results": {"notes": ["Spin–orbit coupling takes much of HSE06's gap, so this spectrum, which lacks it, may be far from the real one.", "Every transition is moved up by 0.13 eV, which makes the least direct gap 0.45 eV, as in HSE06. The band gap in HSE06 is 0.30 eV, and without phonons nothing is absorbed between the two.", "The transition across r²SCAN+rVV10's least direct gap, at Γ, is allowed: its Kane energy 2|p|²/m is 1.41 eV, as a mean over polarisations (0.02 across c and 4.2 along c). That is summed over the 3 transitions within about 0.03 eV of the lowest.", "Some polarisation reaches 1 per μm at 0.48 eV, and at 0.65 eV all of them do, a spread of 0.16 eV. By axis, it is first reached at 0.65 eV across c and 0.48 eV along c.", "Up to 7 eV, the mean ε₂, smoothed by 0.1 eV, has peaks of 7.8 at 1.9 eV, 9.3 at 2.8 eV and 2.6 at 6.5 eV.", "Light of 589 nm lies above the direct gap, so the index there is the real part of a complex one, which we haven't tested and which can change fast with the wavelength. The mean index rises by 0.1565 from 656 to 486 nm, for an Abbe number of 8.2, which doesn't count, since the crystal absorbs at or near those wavelengths.", "Sunlight (AM1.5G) offers 69.0 mA/cm² above the band gap of 0.30 eV, of which a film 500 nm thick on a mirror, with no reflection at its front, absorbs 64.0 by direct transitions. With only the radiative loss of a perfect absorber with that gap, a film's efficiency would be 4.7%.", "Spin–orbit coupling, which is left out, leaves little or no band gap, and may move the onsets too. A solar cell's efficiency could be far from this one.", "The onsets share the error of HSE06's gap. In our tests on 27 semiconductors to which it gave under 1 eV, HSE06 missed the measured gap by 0.2 eV on average.", "The remaining notes are on the crystal's structure and ground state.", "Spin–orbit coupling takes the ground state's density of states at the Fermi level from 0.00 to 0.84 per eV per atom."]}, "run_times": {"this_property": ["HSE06 single point with band energies, 2 runs (8 atoms, 75 k-points): 59 s (bands at 3 k-points) and 75 s (bands at 6 k-points) on 16 vCPUs (Intel Xeon).", "r²SCAN+rVV10 single point with independent-particle optics (8 atoms, 108 k-points, 106 bands, k·p interpolation between the k-points): 44 s on 4 vCPUs (Intel Xeon).", "r²SCAN+rVV10 single point with independent-particle optics (8 atoms, 108 k-points, 1 k-point for the optics, 13 empty bands): 29 s on 4 vCPUs (Intel Xeon).", "Together these used 41 vCPU-minutes."]}}